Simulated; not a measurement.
{"formula": "NaNb13O33", "space_group": "C2/m", "property": "band gap", "method": {"name": "HSE06, without phonons or spin–orbit coupling, but for the values that name the coupling", "program": "dft", "known_error": "In our tests on 25 oxides of early transition metals to which it gave 2 to 4 eV, HSE06 missed the measured gap, mostly an edge of absorption, by 0.4 eV on average, and was usually too wide."}, "notes": ["HSE06's band edges were sought on its k-mesh, at points where the ground state's bands lie at or near their edges, and where its own levels pointed to a narrower gap. So a place that symmetry doesn't fix is usually taken from those bands, and is only rough.", "Coordinates of k are in the reciprocal axes of the conventional cell."], "values": {"band_gap_eV": 3.19, "gap_type": "indirect", "valence_top_at": "zone-boundary point k = (0.5, 0.5, 0)", "conduction_bottom_at": "zone-boundary point k = (1, 0, 0)", "least_direct_gap_eV": 3.64, "least_direct_gap_at": "near k = (1, 0.45, −0.49)", "band_gap_with_spin_orbit_eV": 3.18}, "structure": {"cell": {"a": 22.539, "b": 3.815, "c": 15.443, "beta": 91.57}, "sites": [["Na", "2a", 0, 0, 0], ["Nb", "2d", 0, 0.5, 0.5], ["Nb", "4i", 0.208, 0, 0.1262], ["Nb", "4i", 0.2756, 0, 0.3627], ["Nb", "4i", 0.3445, 0, 0.5948], ["Nb", "4i", 0.3634, 0, 0.0313], ["Nb", "4i", 0.4129, 0, 0.8237], ["Nb", "4i", 0.4299, 0, 0.2711], ["O", "2c", 0, 0, 0.5], ["O", "4i", 0.0706, 0, 0.747], ["O", "4i", 0.1102, 0, 0.1636], ["O", "4i", 0.1527, 0, 0.9971], ["O", "4i", 0.1798, 0, 0.4004], ["O", "4i", 0.233, 0, 0.2359], ["O", "4i", 0.249, 0, 0.6375], ["O", "4i", 0.2775, 0, 0.0691], ["O", "4i", 0.3047, 0, 0.4736], ["O", "4i", 0.3181, 0, 0.8884], ["O", "4i", 0.3469, 0, 0.3053], ["O", "4i", 0.371, 0, 0.7127], ["O", "4i", 0.4009, 0, 0.1331], ["O", "4i", 0.4178, 0, 0.5482], ["O", "4i", 0.4311, 0, 0.9543], ["O", "4i", 0.4653, 0, 0.3799], ["O", "4i", 0.488, 0, 0.7906]], "relaxed_in": "r²SCAN", "starting_structure": "a calculated one from the Materials Project"}, "ground_state": {"method": "r²SCAN", "program": "dft", "energy_above_hull_meV_per_atom": 8, "band_gap_eV": 2.26, "magnetic_order": "none"}, "notes_on_the_results": {"notes": ["The gap with spin–orbit coupling is HSE06's, less the 0.01 eV that the coupling takes from the gap in r²SCAN on this structure."]}, "run_times": {"this_property": ["HSE06 single point with band energies (47 atoms, 20 k-points, bands at 5 k-points): 60 s on 32 vCPUs (AMD EPYC).", "r²SCAN+SOC single point with band energies (47 atoms, 20 k-points, with a search for the band edges over many further k-points): 75 s on 16 vCPUs (AMD EPYC).", "Together these used 52 vCPU-minutes.", "Of these, the runs added for a study of the band edges with spin–orbit coupling (methods run: r²SCAN+SOC) used 20 vCPU-minutes.", "A calculation may also rest on runs that weren't added for it."]}}